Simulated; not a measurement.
{"formula": "YFeF6", "space_group": "Fm-3m", "property": "effective masses", "method": {"name": "r²SCAN+U without spin–orbit coupling or phonons, as the bare bands' conductivity masses, averaged over each edge's carriers at 300 K", "program": "The DFT code and BoltzTraP2 26.3.1"}, "notes": ["The distance to the next band is the least at one k-point, among the states within 0.1 eV of the edge.", "The masses are averaged over magnetic domains.", "The moments are held in their order, which a real crystal may have lost at 300 K. Another order, even of nearly the same energy, can halve or double a heavy mass.", "These masses can depend strongly on the U, and with the same U two codes differed by a quarter in one of our tests. Real carriers in such a crystal may hop as small polarons, which are left out.", "The remaining notes are on the crystal's structure and ground state.", "In our tests on five chlorides and bromides, the gap in r²SCAN with a U was up to 1.5 eV too narrow. We have tested no fluoride, whose gap may be several eV too narrow.", "r²SCAN+U can choose the wrong magnetic order, or give one to a crystal that really has none."], "caution": "Some of these results are doubtful; see the notes after them.", "structure": {"cell": {"a": 8.215}, "sites": [["Y", "4a", 0, 0, 0], ["Fe", "4b", 0.5, 0.5, 0.5], ["F", "24e", 0.2644, 0, 0]], "relaxed_in": "r²SCAN+U (U = 2.5 eV on Fe)", "starting_structure": "a calculated one from the Alexandria database"}, "values": {"electron_mass_mₑ": 28, "electron_density_of_states_mass_mₑ": 35, "effective_density_of_conduction_states_at_300_K_per_cm3": 5.2e+21, "distance_to_the_next_conduction_band_of_its_spin_eV": 0.0, "hole_mass_mₑ": 24, "hole_density_of_states_mass_mₑ": 28, "effective_density_of_valence_states_at_300_K_per_cm3": 3.7e+21, "distance_to_the_next_valence_band_of_its_spin_eV": 0.0}, "ground_state": {"method": "r²SCAN+U", "program": "dft", "energy_above_hull_meV_per_atom": 59, "magnetic_order": "antiferromagnetic"}, "notes_on_the_results": {"notes": ["The magnetic cell is twice as large as the crystal's primitive cell. That folds the bands, so the next band can be the same one, brought from another wavevector."], "on_the_method": {"known_error": "We have no test on magnets or on bands as narrow as its electrons' and holes', whose masses depend strongly on the functional and the U, and whose real carriers often hop as small polarons."}}, "run_times": {"this_property": ["r²SCAN+U single point with band energies, 4 runs (16 atoms, 256 k-points, spin-polarised): from 12 s (bands at 28 k-points) to 49 s (bands at 320 k-points) on 16 vCPUs (AMD EPYC), summing to 2.2 min.", "BoltzTraP2, band interpolation and Boltzmann transport (16 atoms, 16 bands, 125 irreducible k-points): 6 s on 4 vCPUs (AMD EPYC).", "Together these used 36 vCPU-minutes."]}}